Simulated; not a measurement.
{"material": "amorphous Si₅₅Ge₃₄Ca₁₁ oxide", "family": "silicate glasses and oxynitrides", "design": {"base": "Si", "second": "Ca", "second_percent": 11, "third": "Ge", "third_percent": 34, "fourth": null, "fourth_percent": 0, "nitrogen": 0}, "nominal_atomic_percent": {"Ca": 3.81, "Ge": 11.76, "O": 65.4, "Si": 19.03}, "method": "One cell of this glass, which learned potentials quenched from the melt and DFT then relaxed. One cell's values scatter about the glass's. Springs kept the hot anions from pairing. So fast a quench leaves more disorder than a real glass has, and the composition may really crystallise or unmix. VASP then calculated the cells in r²SCAN+rVV10 at one k-point, without spin. A cell counts as relaxed if no force is over 0.15 eV/Å. A learned potential proposes how the ions follow a strain or a field, and directions in which it slides are pinned. That can leave one cell's modulus a fifth too high. The moduli are Voigt's averages, an upper bound. Neighbours are counted within 1.32 times the cation's usual distance to its three nearest anions, and their means are over the cations. The mean bond length averages each kind of bond's median. The formation energy is from the elements' crystals and molecules, whose runs had their own cutoff and k-meshes, with no correction. The electrons' responses are plain r²SCAN's. The spectrum is of independent electrons on a finer mesh, with the empty bands raised by HSE06's shift. Tauc's line is fitted where α is 30,000 to 200,000 per cm, and no gap is given where it ends well below the cells' lowest transitions. The index is at 633 nm, from ε∞ in a finite field, with that spectrum's dispersion.", "check_against_measurements": {"summary": "Against measurements on dense films and bulk glasses of oxides and oxynitrides, this method's mean error, and its root-mean-square error in a change, were: density 1% low and 5% (45 cases); Young's modulus 18% low and 21% (29 cases); index 1% high and 3% (34 cases); dielectric constant κ 3% low and 37% (76 cases); Tauc gap 13% low and 23% (31 cases, and 1 with no value). Over amorphous materials of all sorts, they were 1% high and 2% for 50 bond lengths, and 1% high and 13% for 53 coordination numbers. No formation energy or thermal conductivity was compared.", "properties": {"density": {"bar": "met", "least_change_taken_as_resolved": "12%"}, "Young's modulus": {"bar": "missed, with an error in a change of 21% (23% among films), against a bar of 11% and 64% for predicting no change", "least_change_taken_as_resolved": "26%"}, "refractive index": {"bar": "missed, with an error in a change of 4.1% among films, against a bar of 3.5% and 19% for predicting no change", "least_change_taken_as_resolved": "7%"}, "dielectric constant κ": {"bar": "missed, with an error in a change of 37% (45% among films), against a bar of 15% and 90% for predicting no change", "least_change_taken_as_resolved": "45%"}, "Tauc gap": {"bar": "missed, with an error in a change of 23%, against a bar of 9% and 39% for predicting no change", "least_change_taken_as_resolved": "26%"}, "mean bond length": {"bar": "missed, with an error in a change of 2.7% among films, against a bar of 2% and 22% for predicting no change", "least_change_taken_as_resolved": "4%"}, "mean coordination number": {"bar": "missed, with an error in a change of 13% (15% among films), against a bar of 10% and 69% for predicting no change", "least_change_taken_as_resolved": "17%"}}}, "atoms_in_the_cell": {"Ca": 4, "Ge": 11, "O": 64, "Si": 19}, "density_g_per_cm3": 2.884, "youngs_modulus_gpa": 59.178, "mean_coordination": 4.206, "mean_bond_length_angstrom": 1.781, "formation_energy_ev_per_atom": -2.6, "static_dielectric_constant": 5.163, "refractive_index": 1.561, "tauc_gap_ev": 5.733, "bulk_modulus_gpa": 30.415, "shear_modulus_gpa": 25.166, "electronic_dielectric_constant": 2.4, "hse06_gap_between_levels_at_gamma_ev": 4.512, "failures": [], "structure_from_the_learned_potential": {"cubic_cell_side_angstrom": 11.427, "positions_angstrom": {"Ca": [[8.968, 9.297, 9.584], [10.438, 3.443, 8.426], [2.061, 9.565, 2.342], [9.951, 9.455, 1.512]], "Ge": [[6.085, 11.021, 2.868], [8.482, 1.432, 4.113], [6.061, 4.983, 10.003], [0.499, 6.946, 2.879], [0.368, 11.138, 10.354], [3.674, 3.474, 0.267], [1.759, 5.779, 7.506], [1.464, 0.795, 5.175], [4.685, 6.67, 7.745], [10.001, 5.215, 11.212], [3.823, 10.033, 4.984]], "O": [[1.996, 3.177, 11.276], [5.695, 1.354, 6.206], [3.1, 9.44, 9.398], [10.577, 5.954, 3.419], [3.671, 8.422, 4.264], [0.473, 1.541, 3.971], [0.244, 1.504, 10.202], [0.442, 0.597, 6.577], [4.659, 2.068, 0.434], [6.253, 0.102, 1.208], [1.813, 5.86, 2.534], [11.191, 6.469, 10.864], [3.166, 6.131, 8.451], [4.403, 11.152, 10.768], [3.447, 9.045, 0.694], [8.373, 5.573, 4.93], [6.201, 7.664, 4.409], [8.497, 8.163, 0.055], [1.838, 4.22, 6.72], [4.826, 10.982, 8.055], [10.317, 7.189, 5.737], [5.819, 2.687, 8.322], [6.985, 3.686, 6.135], [3.135, 9.624, 6.665], [0.183, 10.83, 2.318], [6.939, 7.141, 1.962], [0.345, 5.492, 8.485], [2.248, 10.812, 4.524], [2.677, 1.901, 5.721], [1.435, 7.176, 6.564], [10.318, 10.479, 10.927], [8.584, 3.15, 4.135], [9.476, 5.378, 9.478], [6.62, 1.103, 10.297], [1.818, 10.851, 11.268], [5.917, 5.604, 8.367], [7.199, 9.647, 2.874], [6.611, 6.324, 10.936], [0.196, 1.918, 1.448], [8.78, 7.862, 3.697], [7.303, 11.027, 7.409], [10.751, 3.643, 11.129], [4.394, 3.688, 6.331], [9.57, 0.836, 2.891], [8.754, 5.589, 0.9], [6.888, 0.855, 3.784], [4.432, 10.772, 3.319], [4.454, 4.482, 10.505], [7.294, 3.69, 10.096], [5.05, 8.336, 8.091], [9.617, 3.847, 6.555], [3.718, 4.18, 1.829], [10.347, 7.899, 8.662], [0.857, 8.079, 4.232], [5.494, 10.269, 5.607], [0.265, 8.102, 1.67], [4.48, 6.513, 6.026], [2.745, 4.1, 4.261], [0.034, 9.459, 6.359], [9.803, 11.029, 7.834], [0.715, 10.542, 8.743], [8.907, 0.97, 5.779], [4.315, 6.053, 3.474], [8.374, 1.792, 8.404]], "Si": [[2.911, 3.493, 5.73], [5.448, 0.738, 11.401], [7.039, 2.288, 9.298], [5.732, 2.892, 6.711], [3.966, 9.586, 8.054], [9.503, 6.603, 4.464], [11.367, 10.702, 7.358], [7.713, 6.866, 0.567], [10.721, 6.514, 9.262], [5.802, 11.288, 6.811], [0.302, 7.988, 5.759], [4.668, 7.175, 4.564], [8.455, 4.046, 5.511], [7.223, 8.072, 3.245], [3.23, 10.023, 10.925], [3.125, 5.067, 3.022], [11.206, 0.888, 2.647], [8.599, 0.553, 7.286], [0.509, 2.548, 0.016]]}}, "structure_relaxed_by_dft": {"cubic_cell_side_angstrom": 11.317, "positions_angstrom": {"Ca": [[8.919, 9.214, 9.545], [10.434, 3.44, 8.202], [2.075, 9.476, 2.347], [9.863, 9.397, 1.569]], "Ge": [[5.971, 11.039, 2.898], [8.452, 1.428, 4.129], [6.02, 4.963, 9.863], [0.485, 6.856, 2.726], [0.53, 10.919, 10.332], [3.537, 3.462, 0.156], [1.75, 5.734, 7.451], [1.413, 0.805, 5.182], [4.707, 6.57, 7.569], [9.731, 5.013, 11.059], [3.738, 9.938, 4.986]], "O": [[1.819, 3.398, 11.1], [5.543, 1.372, 6.197], [3.206, 9.174, 9.394], [10.391, 5.937, 3.261], [3.558, 8.349, 4.215], [0.397, 1.569, 4.007], [0.41, 1.384, 10.144], [0.463, 0.631, 6.643], [4.238, 1.899, 11.243], [6.065, 0.658, 1.427], [1.734, 5.679, 2.417], [10.999, 6.238, 10.904], [3.191, 6.101, 8.33], [4.678, 10.681, 10.881], [3.456, 8.685, 0.813], [8.187, 5.591, 4.771], [6.088, 7.682, 4.291], [8.464, 8.09, 0.116], [1.746, 4.155, 6.682], [4.806, 10.859, 8.057], [10.132, 7.185, 5.597], [5.823, 2.681, 8.306], [6.91, 3.653, 6.058], [3.085, 9.508, 6.67], [0.237, 10.781, 2.286], [6.748, 7.069, 1.871], [0.411, 5.437, 8.52], [2.142, 10.684, 4.543], [2.678, 1.876, 5.675], [1.368, 7.069, 6.451], [10.326, 10.331, 10.876], [8.476, 3.147, 4.045], [9.351, 5.334, 9.315], [6.61, 1.073, 10.256], [2.002, 10.636, 11.236], [5.924, 5.475, 8.181], [7.001, 9.623, 2.611], [6.544, 6.406, 10.657], [0.22, 2.002, 1.472], [8.638, 7.89, 3.527], [7.262, 10.983, 7.327], [10.442, 3.42, 10.892], [4.314, 3.707, 6.397], [9.467, 0.824, 2.843], [8.487, 5.44, 0.847], [6.892, 0.7, 4.018], [4.323, 10.736, 3.339], [4.417, 4.548, 10.435], [7.255, 3.679, 10.096], [5.115, 8.226, 7.915], [9.543, 3.955, 6.403], [3.663, 3.936, 1.816], [10.373, 7.854, 8.7], [0.821, 7.975, 4.115], [5.418, 10.16, 5.593], [0.317, 8.072, 1.561], [4.436, 6.392, 5.862], [2.75, 4.096, 4.253], [0.042, 9.39, 6.267], [9.752, 10.887, 7.846], [0.828, 10.333, 8.699], [8.984, 1.033, 5.788], [4.24, 6.015, 3.292], [8.38, 1.81, 8.379]], "Si": [[2.872, 3.47, 5.715], [5.366, 0.74, 11.292], [7.041, 2.276, 9.281], [5.665, 2.901, 6.701], [3.986, 9.437, 8.018], [9.334, 6.609, 4.309], [11.315, 10.564, 7.356], [7.586, 6.815, 0.515], [10.65, 6.437, 9.285], [5.739, 11.2, 6.778], [0.267, 7.917, 5.644], [4.582, 7.108, 4.419], [8.34, 4.085, 5.393], [7.064, 8.074, 3.084], [3.366, 9.692, 10.938], [3.081, 4.954, 2.926], [11.106, 0.934, 2.629], [8.593, 0.565, 7.265], [0.457, 2.532, 11.298]]}}, "run_times": ["melt and quench on the learned potential PET-MAD-S 1.6 (with VASP's single points, to correct its pressure), 6 runs (98 to 101 atoms): 4,382 to 7,487 s each on 4 vCPUs (Intel Xeon).", "r²SCAN+rVV10 relaxation in VASP, 6 runs (98 to 101 atoms): 880 to 2,944 s each on 16 vCPUs (AMD EPYC, Intel Xeon).", "r²SCAN response to a field in VASP, 4 runs (98 to 101 atoms): 2,046 to 3,010 s each on 16 vCPUs (AMD EPYC).", "r²SCAN+rVV10 force constants in VASP, 4 runs (98 to 101 atoms): 1,002 to 3,490 s each on 16 vCPUs (AMD EPYC, Intel Xeon).", "r²SCAN+rVV10 elastic constants in VASP, 5 runs (98 to 101 atoms): 1,752 to 2,816 s each on 16 vCPUs (AMD EPYC).", "HSE06 levels in VASP, 4 runs (98 to 101 atoms): 217 to 312 s each on 16 vCPUs (AMD EPYC).", "r²SCAN optical spectrum in VASP, 4 runs (98 to 101 atoms): 459 to 1,282 s each on 16 vCPUs (AMD EPYC, Intel Xeon).", "r²SCAN response to a field in VASP (again, by damped steps, as the Born charges had missed their sum rule), 3 runs (98 to 101 atoms): 3,251 to 5,839 s each on 16 vCPUs (AMD EPYC).", "r²SCAN+rVV10 elastic constants in VASP, with no result: 2,657 s on 16 vCPUs (AMD EPYC)."]}